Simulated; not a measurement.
{"formula": "CdZn4Se4S", "space_group": "Imm2", "property": "point defect", "of": {"defect": "In on Cd's site"}, "method": {"name": "HSE06 supercell at one k-point, with the atoms held where r²SCAN left them after a search in PBEsol, and corrected for its size", "program": "VASP 6.6.1, with our DFT code for the band gap and the permittivities, and pydefect 0.10.1 for the correction", "known_error": "Twenty donors' levels were 0.13 eV from measured ones on average, but the eight deeper than 0.1 eV were 0.3 off and the worst 1.2."}, "notes": ["Charges from +1 to −1 were calculated, in a supercell of 50 atoms whose images lie 9.9 Å apart. There, at one mean-value k-point, away from Γ, VASP relaxed twelve defect structures with PBEsol, and then, with r²SCAN, the best at each charge that the defect held. A relaxation stops, often at its first step in the second functional, once it is predicted to gain under 4 meV more in the first or 8 meV in the second, and that gain is counted. One that runs out of steps may have up to 50 meV left. The size correction (after Kumagai and Oba) uses a static permittivity of 9.5.", "Only the nearest neighbours are listed, so longer bonds may be left out.", "A shallow level's depth isn't the hybrid's own, since the model takes its mass and permittivity from the study in r²SCAN.", "The remaining notes are on the crystal's structure and ground state.", "The gap in r²SCAN is typically 20 to 30% too narrow, by our tests."], "structure": {"cell": {"a": 4.03, "b": 20.11, "c": 5.722}, "sites": [["Cd", "2a", 0, 0, 0], ["Zn", "4d", 0, 0.203, 0.0213], ["Zn", "4d", 0, 0.4007, 0.0198], ["Se", "4d", 0, 0.105, 0.2758], ["Se", "4d", 0, 0.3016, 0.2743], ["S", "2b", 0, 0.5, 0.2309]], "relaxed_in": "r²SCAN", "starting_structure": "a calculated one from the Materials Project"}, "values": {"host_band_gap_eV": 2.3, "stable_charges": [1, 0], "further_charges_may_be_stable": true, "transition_levels": [{"charges": "+1/0", "above_valence_band_eV": 2.28, "below_conduction_band_eV": 0.02, "kind": "shallow donor"}]}, "ground_state": {"method": "r²SCAN", "program": "our DFT code", "energy_above_hull_meV_per_atom": 13, "magnetic_order": "none"}, "notes_on_the_results": {"notes": ["VASP then ran HSE06 on four of the defect's structures and on the perfect cell, with the atoms held. Those are the states that were stable in r²SCAN or might become so, and the hybrid hasn't tested any other charge. The valence-band top is the perfect cell's highest level, moved by r²SCAN's step from its k-point to the true top, and the gap of 2.3 eV is HSE06's by our DFT code.", "As the Fermi level rises through the gap, the defect's charge goes from +1 to 0. (+1/0) is shallow: no deeper state of its electron was found, and a hydrogen-like model with a calculated band mass of 0.14 free-electron masses binds it by roughly 0.022 eV. No negative state was found to be stable in the gap (but no starting structure put a second electron into the first one's distortion).", "Counting from the valence-band top, the study from r²SCAN's energies, in the same gap, has (+1/0) at 2.19 eV. That study's energy at a charge of 0 isn't plain r²SCAN's, whose self-interaction tends to spread a carrier. The trapped electron's energy is taken from its orbital, as calculated in the same structure without that carrier. Not all of that study's levels are settled.", "At a charge of +1, it has 2 S at 2.47 Å and 2 Se at 2.58 Å, where Cd had 2 S at 2.54 Å and 2 Se at 2.64 Å."]}, "run_times": {"this_property": ["Our DFT code, r²SCAN single point (10 atoms, 40 k-points): 6 s on 4 vCPUs (AMD EPYC 9R45).", "Our DFT code, HSE06 single point (10 atoms, 48 k-points): 54 s on 16 vCPUs (Intel Xeon).", "Our DFT code, r²SCAN single point with band energies (10 atoms, 100 k-points, bands at 4 k-points): 33 s on 4 vCPUs (Intel Xeon Platinum 8259CL).", "Our DFT code, r²SCAN DFPT Γ-point phonons, permittivity and Born charges with their ground state (10 atoms, 60 k-points, 405-point k-mesh for the density and further k-points of its own for the field's response): 6.5 min on 4 vCPUs (Intel Xeon 6975P-C).", "pydefect, finite-size charge corrections, 19 runs: 2 to 4 s each on 4 vCPUs (AMD EPYC), summing to 46 s.", "Its runs, timed or not, include those on the perfect crystal, and the semilocal search for the defect's structures."]}}